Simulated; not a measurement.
{"formula": "Ba2CeCdSe5", "space_group": "Cmc2_1", "property": "electric field gradients and quadrupole couplings", "method": {"name": "r²SCAN+rVV10", "program": "dft", "known_error": "In our tests on 74 crystals, 83 quadrupole couplings of various elements lay typically 10% from the measured ones, and within 25% four times in five, though small ones can be far off."}, "notes": ["The gradients are for atoms at rest. Vzz is the tensor's principal value of largest size. A coupling is the size of eQVzz/h, for the isotope's tabulated quadrupole moment Q (Stone, IAEA, INDC(NDS)-0833, 2021). A site's number counts its element's sites in the structure's order.", "Spin–orbit coupling is left out, which can move the gradients at and beside Ce. In our tests it moved some heavy elements' by next to nothing, and Bi's in Bi₂Se₃ by over half.", "The remaining notes are on the crystal's structure and ground state.", "r²SCAN leaves the 4f electron of trivalent Ce at the Fermi level, which can make an insulator a metal. A partly filled 4f shell has several states in r²SCAN, and a calculation can end in one that is up to 0.1 eV per atom above the lowest."], "caution": "Some of these results are doubtful; see the notes after them.", "values": {"sites": {"Ba1": {"Vzz_1e21_V_per_m2": 6.78, "asymmetry": 1.0, "isotope": "137Ba", "quadrupole_coupling_size_MHz": 38.7, "highest_NQR_line_MHz": 22.3}, "Ba2": {"Vzz_1e21_V_per_m2": 5.31, "asymmetry": 0.02, "Vzz_axis": "at 77° to its shortest bond (to Se)", "isotope": "137Ba", "quadrupole_coupling_size_MHz": 30.3, "highest_NQR_line_MHz": 15.2}, "Ce": {"Vzz_1e21_V_per_m2": null}, "Cd": {"Vzz_1e21_V_per_m2": 14.0, "asymmetry": 0.46}, "Se1": {"Vzz_1e21_V_per_m2": -10.5, "asymmetry": 0.82}, "Se2": {"Vzz_1e21_V_per_m2": -3.12, "asymmetry": 0.2}, "Se3": {"Vzz_1e21_V_per_m2": 4.11, "asymmetry": 0.23}, "Se4": {"Vzz_1e21_V_per_m2": -1.84, "asymmetry": 0.8}, "Se5": {"Vzz_1e21_V_per_m2": 18.3, "asymmetry": 0.09}}}, "structure": {"cell": {"a": 4.369, "b": 18.567, "c": 13.258}, "sites": [["Ba", "4a", 0, 0.1105, 0], ["Ba", "4a", 0, 0.1263, 0.3735], ["Ce", "4a", 0, 0.2073, 0.6723], ["Cd", "4a", 0, 0.4533, 0.2388], ["Se", "4a", 0, 0.0552, 0.6293], ["Se", "4a", 0, 0.2885, 0.0313], ["Se", "4a", 0, 0.307, 0.3167], ["Se", "4a", 0, 0.3569, 0.6835], ["Se", "4a", 0, 0.496, 0.9182]], "relaxed_in": "r²SCAN+rVV10", "starting_structure": "a calculated one from the Alexandria database"}, "ground_state": {"method": "r²SCAN+rVV10", "program": "dft", "energy_above_hull_meV_per_atom": 7, "magnetic_order": "none"}, "notes_on_the_results": {"notes": ["In 10²¹ V/m², Vzz comes out as +8.29 (asymmetry 0.44) at Ce. That isn't given as a value, since the f shell may be partly filled, and this calculation can't be relied on for which of its orbitals are filled.", "Where the asymmetry is near 1, Vzz's sign and axis say little.", "The remaining notes are on the crystal's structure and ground state.", "At its size, the gap in r²SCAN+rVV10 is typically 20 to 40% too narrow, by our tests, and can be under half the real one.", "Its Ce comes out tetravalent, with no moment, which is doubtful in a compound without N, O, F or Cl: in our tests Ce was trivalent in all 30 such compounds that had a gap and a measured structure, though most of their formulas ask for that. So the real crystal, if it exists, may have moments on Ce, and then a narrower gap or none, whatever the method's usual error."]}, "run_times": {"this_property": ["r²SCAN+rVV10 single point with electric field gradients (18 atoms, 80 k-points): 65 s on 16 vCPUs (Intel Xeon)."]}}